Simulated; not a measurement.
{"step": "CH2CHCHCH* → CHCHCHCH* + H*", "face": "C54-TiSi₂(111)", "about": "Part of a network of reactions for the thermal atomic layer deposition of TiSi2 on itself. The slab was cut from the crystal at rev-vdW-DF2's lattice (a = 4.805, b = 8.267, c = 8.541 Å), and is 6.9 Å thick, with its lowest 42% of atoms held and Si outermost. In rev-vdW-DF2 it had the lowest surface energy of 26 endings of 9 low-index faces that aren't polar, each in its smallest cell, at chemical potentials midway between those of the film's equilibria with its two neighbouring solids. In rev-vdW-DF2's tests of this slab with Cl, CO and an adatom, a finer k-mesh than the energies' moved an energy of adsorption by up to 0.01 eV (1.1%), a wider cell (where the site was the same) by 0.006 eV (0.5%), and more held layers by 0.04 eV (3.5%), where the percentages are of those energies' mean size. The film is taken to be this form of the crystal, though it may grow in another, or be amorphous.", "method": "Plane-wave PAW DFT in our DFT code. rev-vdW-DF2 made the structures and vibrations, from starts that learned potentials proposed, and r²SCAN+rVV10, optB88-vdW and RPBE are single points on those structures. optB88-vdW is close kin to rev-vdW-DF2, so their agreement shows little, and RPBE has no dispersion, so it binds large fragments too weakly. A star marks what is adsorbed. Each fragment is alone in its cell on a clean face, where a film that grows is crowded and rough. Energies are electronic, with no zero-point energy unless they say so. The slab is Ti24Si48, with its lowest 30 atoms held, in a cell of 1.36 nm² by 22.5 Å, with a dipole correction. Its k-mesh is 2×2 shifted for structures and 3×3 for energies, which are extrapolated from a Gaussian smearing of 0.2 eV. Each energy had a search for lower electronic states. rev-vdW-DF2's also tested for a magnet, and the other methods have spin only where it found one. Wavenumbers are with the slab held still, so by the reduced mass the stretch of a bond to one of its atoms is too low, by up to about half where that atom is much the lighter. Reactants and products are each at their lowest found, and apart, from runs that aren't among those timed here. Atoms count as bonded within 1.22 times the sum of their covalent radii plus 0.1 Å, and hollows of different stacking aren't told apart.", "search": "The learned potential PET-MAD began 18 scans and 40 guesses with the bonds half made, and refined the lowest, which it also tried at 24 other places. Another learned potential climbed from 32 copies of the lowest tops. DFT tried 3 of the lowest paths, and a lower one may exist. Moves between sites and conformers are taken to be faster than the step. One calculator jumped between all these structures, which is the likely cause of any warning on its trajectory's energy.", "known_errors": ["Against 15 barriers of small molecules on Ru, Rh, Ir and NiAl, derived from measurements (three are those of functionals that match molecular beams, one of them RPBE), the mean absolute error was 0.41 eV (46% of the mean size) in rev-vdW-DF2, 0.50 (55%) in r²SCAN+rVV10, 0.35 (39%) in optB88-vdW and 0.16 (18%) in RPBE. On average rev-vdW-DF2 put the 7 from the gas 0.56 eV (77%) too low, the 5 splittings on the surface 0.29 eV (31%) too low and the 3 recombinations 0.28 eV (22%) too high. In rev-vdW-DF2, 29 differences between them of over 0.2 eV (0.87 on average) were 58% off, and 86% had the right sign. So rev-vdW-DF2 missed our pass mark (0.2 eV and 25%, with differences under 50% off and 85% right in sign). RPBE met it. Trends between faces are barely tested. No measured case had a halogen, a precursor or a large ligand, or was on Mo or a silicide.", "A random 162 steps were searched again on PET-MAD alone, about three times as hard and from another seed. In rev-vdW-DF2 its top was over 0.1 eV lower (about 14% of a typical barrier) in 24, and that much higher in 11. Only 10 of the lower ones were converged saddles that lead to the products, and those were at most 0.5 eV lower.", "As a test of the program alone, VASP made r²SCAN+rVV10 single points on the same structures for 1099 steps of smaller fragments without spin. Its barriers differed from our DFT code's by a mean 0.004 eV (0.6% of their mean size), and by at most 0.03."], "outcome": "The top is a saddle that was converged on DFT's forces, with a negative curvature along its mode. DFT relaxations from its two sides gave the structures before and after it. Those could stop at 0.05 eV/Å, so either may be a shelf and no true minimum.", "top_above_the_reactants_eV": {"rev-vdW-DF2": 0.99, "r²SCAN+rVV10": 1.08, "optB88-vdW": 1.05, "RPBE": 1.14, "range": "0.15 eV, 14% of their mean size (0.09 eV without RPBE)"}, "reaction_energy_eV": {"rev-vdW-DF2": 0.13, "r²SCAN+rVV10": 0.14, "optB88-vdW": 0.14, "RPBE": 0.25, "range": "0.12 eV, 73% of their mean size (0.01 eV without RPBE)", "signs": "agree"}, "rates": {"about": "By transition-state theory, at kT/h over the highest in free energy of the top and the two sides, with no tunnelling, diffusion or count of equivalent paths. Where two fragments meet, a constant is per site, and is to be multiplied by both coverages. The adsorbate's atoms vibrate harmonically on a rigid slab, with imaginary modes and those under 50 cm⁻¹ raised to that, which understates the entropy of what is loosely bound.", "°C": [200, 300, 400], "forward": {"rev-vdW-DF2_zero_point_change_to_the_top_eV": -0.15, "rev-vdW-DF2_prefactor_over_the_top_at_300_°C_per_s": "9.5e+12", "log10_rate_constant_per_s": {"rev-vdW-DF2": [3.9, 5.5, 6.7], "r²SCAN+rVV10": [2.9, 4.7, 6.0], "optB88-vdW": [3.3, 5.0, 6.3], "RPBE": [2.4, 4.3, 5.6], "range": [1.5, 1.2, 1.1], "range_without_RPBE": [1.0, 0.8, 0.7]}}, "backward": {"rev-vdW-DF2_zero_point_change_to_the_top_eV": -0.05, "rev-vdW-DF2_prefactor_over_the_top_at_300_°C_per_s": "8.6e+12", "log10_rate_constant_per_s": {"rev-vdW-DF2": [4.2, 5.8, 6.9], "r²SCAN+rVV10": [3.3, 5.1, 6.3], "optB88-vdW": [3.7, 5.4, 6.5], "RPBE": [3.9, 5.5, 6.7], "range": [0.9, 0.7, 0.6], "range_without_RPBE": [0.9, 0.7, 0.6]}}}, "in_rev-vdW-DF2": {"apart": {"CH2CHCHCH*": "C to 1 Si and 1 Ti (×2); C to 1 Ti; C to 1 Si", "CHCHCHCH*": "C to 1 Si and 1 Ti (×2); C to 1 Ti (×2)", "H*": "H to 1 Si and 1 Ti"}, "along_the_path": {"before": {"eV_against_the_top_on_the_structures_mesh": -0.09, "parting_C7–H8_Å": 1.19, "bonded": "C to 1 Si and 1 Ti (×2); C to 1 Ti (×2); H to 1 Ti"}, "top": {"eV_against_the_top_on_the_structures_mesh": 0.0, "parting_C7–H8_Å": 1.5, "bonded": "C to 1 Si and 1 Ti (×2); C to 1 Ti (×2); H to 2 Ti"}, "after": {"eV_against_the_top_on_the_structures_mesh": -0.23, "parting_C7–H8_Å": 2.3, "bonded": "C to 1 Si and 1 Ti (×2); C to 1 Ti (×2); H to 1 Si and 2 Ti"}}, "at_the_top": {"bonds_to_the_slab_Å": {"C1–Si(s)": [1.86], "C1–Ti(s)": [2.56], "C3–Ti(s)": [2.39], "C5–Ti(s)": [2.35], "C7–Si(s)": [1.92], "C7–Ti(s)": [2.39], "H8–Ti(s)": [1.86, 1.99]}, "own_bonds_Å": {"C1–H2": 1.09, "C1–C3": 1.44, "C3–H4": 1.09, "C3–C5": 1.41, "C5–H6": 1.09, "C5–C7": 1.43, "C7–H9": 1.09}, "bader_charge_e": -2.03, "bader_charges_e": {"C1": -0.95, "H2": 0.05, "C3": -0.14, "H4": 0.05, "C5": -0.14, "H6": 0.05, "C7": -0.76, "H8": -0.24, "H9": 0.06}, "work_function_eV": {"clean": 4.68, "with_it": 4.37}, "d_band_centre_of_the_bonded_atoms_when_clean_eV": 1.08, "largest_move_of_a_slab_atom_Å": 0.94, "wavenumbers_cm-1": "713i 117 213 271 319 397 483 513 607 679 755 787 825 890 979 1002 1032 1071 1184 1203 1353 1376 1412 3053 3064 3075 3091", "structure_Å": "C1 0.00 0.00 0.97; H2 0.75 -0.79 1.04; C3 0.31 1.28 1.53; H4 1.29 1.53 1.95; C5 -0.80 2.15 1.64; H6 -0.75 3.10 2.17; C7 -2.00 1.62 1.07; H8 -2.22 2.01 -0.36; H9 -2.95 2.10 1.32; Ti(s) -0.39 1.94 -0.66; Si(s) -1.80 -0.23 0.61; Ti(s) -3.27 2.86 -1.83"}}, "doubts": ["Some of these results are doubtful; see the notes after them."], "notes_on_the_results": {"doubts": ["CH2CHCHCH* moves an atom of the slab by 0.82 Å, so it doesn't simply lie on the face as that was cut.", "The top moves an atom of the slab by 0.94 Å, so it doesn't simply lie on the face as that was cut."]}, "run_times": ["a search for a fragment's poses with the learned potential PET-MAD (81 atoms): 562 s on 16 vCPUs (AMD EPYC).", "a search for a step's saddles with the learned potential PET-MAD (81 atoms): 804 s on 16 vCPUs (AMD EPYC).", "rev-vdW-DF2 search for a saddle and its ends in our DFT code, with the learned potential PET-MAD choosing the steps, 2 runs (81 atoms): 289 to 453 s each on 16 vCPUs (AMD EPYC).", "rev-vdW-DF2 relaxation of a slab in our DFT code (72 atoms): 25 s on 16 vCPUs (AMD EPYC).", "rev-vdW-DF2 single point on a slab in our DFT code, with a search for lower electronic states, 3 runs (72 to 81 atoms): 15 to 176 s each on 16 vCPUs (AMD EPYC).", "r²SCAN+rVV10 single point on a slab in our DFT code, with a search for lower electronic states, 2 runs (72 to 81 atoms): 68 to 128 s each on 16 vCPUs (AMD EPYC).", "optB88-vdW single point on a slab in our DFT code, with a search for lower electronic states, 2 runs (72 to 81 atoms): 23 to 55 s each on 16 vCPUs (AMD EPYC).", "RPBE single point on a slab in our DFT code, with a search for lower electronic states, 2 runs (72 to 81 atoms): 31 to 40 s each on 16 vCPUs (AMD EPYC).", "searches for saddles and their ends with a learned potential, and not DFT (81 atoms): 27 s on one shared H100.", "rev-vdW-DF2 force constants of an adsorbate by finite differences in our DFT code, 2 runs (81 atoms): 397 to 578 s each on 16 vCPUs (AMD EPYC, Intel Xeon)."]}